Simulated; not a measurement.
{"formula": "SrYCuTe2Se", "space_group": "Cmcm", "property": "lattice thermal conductivity", "of": {"temperature_K": 600}, "method": {"name": "the phonons' Boltzmann equation with three-phonon, four-phonon and isotope scattering, and wave-like tunnelling between branches, on forces from r²SCAN+rVV10", "program": "The DFT code, phono3py 4.13 and FourPhonon 1.3, with our own scripts for the force constants", "known_error": "In our tests near 300 K, some in PBEsol, crystals that were too anharmonic for this method or had imaginary modes came out at 0.3 to 4 times the measured value."}, "notes": ["Te and Se are ordered here on sites with like surroundings, over which a real sample may mix them at random. The conductivity is the ordered model's. Scattering by disorder is left out, so the disordered alloy's may be several times lower, above all where it mixes unlike masses.", "Wavevectors q are in the reciprocal axes of the conventional cell.", "The values leave out spin–orbit coupling.", "The remaining notes are on the crystal's structure and ground state.", "r²SCAN+rVV10 puts Cu's and Ag's filled d levels too high, so such a compound's gap is typically 0.6 to 1.1 eV too narrow, and can close.", "With spin–orbit coupling a gap in r²SCAN+rVV10 is usually too narrow, so it needn't be nearer the real one than the gap without."], "caution": "Some of these results are doubtful; see the notes after them.", "values": {"conductivity_W_per_m_K": null}, "structure": {"cell": {"a": 4.257, "b": 14.279, "c": 10.74}, "sites": [["Sr", "4c", 0, 0.2684, 0.25], ["Y", "4a", 0, 0, 0], ["Cu", "4c", 0, 0.5256, 0.25], ["Te", "8f", 0, 0.3551, 0.5647], ["Se", "4c", 0, 0.9302, 0.25]], "relaxed_in": "r²SCAN+rVV10", "starting_structure": "a calculated one from the Open Quantum Materials Database"}, "ground_state": {"method": "r²SCAN+rVV10", "program": "dft", "energy_above_hull_meV_per_atom": 8, "magnetic_order": "none"}, "notes_on_the_results": {"notes": ["The conductivity isn't settled, since at 600 K the calculated widths of its phonons are on average 9.9% of their frequencies, and we trust this perturbation theory only up to 8%. Without four-phonon scattering, whose calculated rates are unsure once they are so high, the mean width would be 6.4%. The fitted force constants give no imaginary phonon.", "The solution itself came to 0.99 W/(m K), as a mean over directions. That and the figures below may be far off, and count as no values. In our tests, crystals that were too anharmonic mostly came out at 0.4 to 0.9 times their measured conductivities, but CuI at 4 times. The force constants were fitted to the forces in 118 randomly displaced supercells, with Born charges found by perturbation theory with r²SCAN.", "By direction, the solution came to 1.25 W/(m K) along a, 0.76 along b and 0.94 along c.", "The heat capacity is 1.51 MJ/(m³ K). In displacements as large as classical thermal motion's, the cubic forces are 30% of the harmonic ones. The strongest bonds set that figure, which says little of a loosely held atom. Over all the modes, most of which carry little heat, the phonons' widths are on average 9.9% of their frequencies, and would be 6.4% without four-phonon scattering. Four-phonon collisions make 17% of the scattering of those that carry the heat.", "Half of the heat is carried by phonons below 39 cm⁻¹, and nine tenths below 111, in a spectrum that reaches 213. Half is carried by free paths of over 10 nm, in modes that hold 1.2% of the heat capacity. Half is carried by phonons that are faster than 1.9 km/s, and half by those that live longer than 5.0 ps. These medians follow whichever modes still carry the heat, so more scattering can raise them.", "By frequency, in steps of 20 cm⁻¹ from zero, the shares of the heat are 16, 35, 25, 7, 4, 5, 2 and 1%, with 4% above 160. By branch, counted from the lowest at each wavevector, the first 6 carry 25, 22, 24, 4, 4 and 1%, and the other 30 together 22%.", "These are the 8 modes with the largest shares of the heat on this mesh of 750 wavevectors, each with its number of equivalent wavevectors, its frequency, speed and lifetime, and their joint share: branch 3 at q = (0, 1/5, 0), ×2, 17 cm⁻¹, 3.6 km/s, 44 ps, 3.7%; branch 3 at q = (1/15, 0, 0), ×2, 21 cm⁻¹, 4.0 km/s, 17 ps, 2.1%; branch 3 at q = (1/15, 1/5, 1/5), ×8, 36 cm⁻¹, 3.5 km/s, 6.1 ps, 2.0%; branch 1 at q = (1/15, 1/5, 0), ×4, 14 cm⁻¹, 2.0 km/s, 34 ps, 1.8%; branch 3 at q = (0, 0, 1/5), ×2, 25 cm⁻¹, 3.7 km/s, 12 ps, 1.7%; branch 3 at q = (1/15, 1/5, 0), ×4, 29 cm⁻¹, 4.0 km/s, 8.0 ps, 1.6%; branch 3 at q = (1/15, 0, 1/5), ×4, 31 cm⁻¹, 3.6 km/s, 8.3 ps, 1.6%; branch 1 at q = (1/15, 1/5, 1/5), ×8, 19 cm⁻¹, 2.0 km/s, 15 ps, 1.6%. The modes nearest Γ also stand for the longer waves that the mesh misses, so their shares, and those of the lowest frequencies, depend on the mesh. The four-phonon rates are sampled at random, so the lifetime and share of a mode that is scattered mostly that way can be far off.", "It would be 19% higher without four-phonon scattering, the same with one isotope of each element, and the same by relaxation times, which treat every collision as resisting the flow. Tunnelling between modes gives 23% of it, or 0.22 W/(m K), which is left out of the shares of the heat above. Our own correction for the longest sound waves, which phono3py's mesh samples poorly, gives 8% of the conductivity. In grains of 100 nm, whose walls scatter every phonon, it is 0.87 W/(m K), or 88% as much. That includes 0.22 W/(m K) of tunnelling, which was calculated again with the walls' scattering added to the modes' widths. Of the heat in those grains, tunnelling aside, half is carried below 44 cm⁻¹ and nine tenths below 117, and the lowest three branches carry 65%. With tunnelling, the conductivity within such a grain is 1.12 W/(m K) along a, 0.63 along b and 0.85 along c. Tunnelling isn't calculated again for the mean values without four-phonon scattering and with one isotope of each element, but is held at 0.22 W/(m K).", "By the fitted force constants, the lowest optical mode at Γ is 52 cm⁻¹, moving the atoms mostly along a, with 72% of its kinetic energy on Te and 28% on Y; and the lowest mode of the waves that double the cell, at q = (0, 0, 1/2), is 32 cm⁻¹, with 46% of its kinetic energy on Te, 16% on Y, 16% on Sr, 12% on Se and 10% on Cu. Under 40 cm⁻¹ the fit can be off by tens of cm⁻¹, and can hide a weak instability. A mode can be low because its atoms are heavy, so these shares needn't show which atom is held most loosely.", "At 600 K its phonons are strongly damped. Heat then also shifts their frequencies, which is left out, and can change the value by a third or more.", "A separate calculation of its harmonic spectrum, by frozen waves, found no imaginary mode at its own wavevectors."]}, "run_times": {"this_property": ["Drawing of randomly displaced supercells: 2 s on 4 vCPUs (AMD EPYC).", "r²SCAN+rVV10 single point, 122 runs: from 11 s (36 atoms, 8 k-points) to 69 s (60 atoms, 18 k-points) on 16 vCPUs (AMD EPYC), summing to 43 min.", "r²SCAN DFPT permittivity and Born charges with their ground state (12 atoms, 80 k-points, 240-point k-mesh for the density and further k-points of its own for the field's response): 2.7 min on 16 vCPUs (AMD EPYC).", "phono3py and FourPhonon, phonon Boltzmann transport with three-phonon scattering and randomly sampled four-phonon processes, after a fit of force constants to given forces (12 atoms, 750 three-phonon q-points): 3.4 min on 16 vCPUs (Intel Xeon).", "Together these used 13 vCPU-hours."]}}